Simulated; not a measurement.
{"material": "Au(001) on SnO₂-ended BaSnO₃(001) (cubic perovskite structure)", "family": "metal films on oxides and halides", "design": {"metal": "Au(001)", "substrate": "BaSnO3(001):SnO2"}, "interface": "Au(001) on SnO₂-ended BaSnO₃(001) (cubic perovskite structure)", "metal_structure": "fcc", "model": "A clean film on a clean face, at 0 K. It is strained to a common cell with at least six of its atoms to a layer, and never to a smaller one or a multiple of that, even where the two lattices match, so it usually meets the face at many different sites. The work of adhesion is the work to part them, or twice the metal's surface energy if that is less. The contact angle follows from it by the Young–Dupré equation.", "method": "r²SCAN+rVV10 with PAW at 450 eV, in the DFT code. The learned potential PET-MAD searched for the face's reconstruction and the film's placing, and DFT relaxed the lowest that it found, with the ceramic's lower half held and the film's outer layers rigid. There is no dipole correction. Each material's crystal and surface energy, and an insulator's band edges, were calculated once beforehand, and aren't among this design's timed runs.", "check_against_measurements": {"summary": "The work of adhesion was compared with published wetting, mostly read at second hand (Harding 1970, Ogino 1973, Li 1992, Gladkikh 2015, and others). Nearly all is of liquid drops, whose works were divided by 0.78, the median ratio of the liquids' measured tensions to the calculated surface energies. On 46 pairs, changes were 0.73 J/m² off, against 0.84 for predicting none, but changes of substrate alone were no better than predicting none, and Fe, Co and Ni on silica came out about 1 J/m² too low. So the least change is supported only for a change of metal. A single contact angle, fitted to all pairs, does better, at 0.60. Pairs that reacted in the laboratory were left out, though some are allowed here, such as Ti on MgO. The angle was not scored, and the height and the barrier are unchecked. Three pairs that were found later, on Y₂O₃ and BaTiO₃, were missed by 0.4 to 0.6 J/m², and leave those figures nearly as they are. Only 16 of the listed crystals were compared, so the rest are unchecked, as are films of Sb, Bi and compounds.", "properties": {"work of adhesion": {"bar": "missed, with an error in a change of 0.73 J/m² where at most 0.45 was allowed, and 73% of signs right where 80% were needed", "least_change_taken_as_resolved": "0.8 J/m²"}}, "failed": {"a work of adhesion's change between two substrates": "an error in a change of 0.68 J/m², against a bar of 0.45 and 0.60 for predicting no change"}}, "warnings": ["A barrier below about 1 eV may be no barrier at all, since r²SCAN's Fermi level stops near its own conduction edge, which lies up to 0.8 eV below HSE06's."], "work_of_adhesion_J_per_m2": 1.18, "work_to_part_J_per_m2": 1.18, "work_to_part_before_sides_relax_J_per_m2": 1.29, "work_to_part_by_PET_MAD_J_per_m2": 0.66, "given_back_as_sides_relax_J_per_m2": {"film": 0.02, "ceramic": 0.1}, "contact_angle_degrees": 99, "metal_surface_energy_J_per_m2": 1.39, "ceramic_surface_energy_mean_of_both_faces_J_per_m2": 1.4, "first_layer_above_highest_ceramic_atom_angstrom": 2.19, "first_layer_to_nearest_ceramic_atom": {"Au–Ba": {"least_angstrom": 4.56, "mean_angstrom": 4.84, "film_atoms": 10, "film_atoms_near_the_least": 7, "near_means_within_angstrom": 0.35}, "Au–O": {"least_angstrom": 2.4, "mean_angstrom": 2.74, "film_atoms": 10, "film_atoms_near_the_least": 5, "near_means_within_angstrom": 0.35}, "Au–Sn": {"least_angstrom": 2.69, "mean_angstrom": 3.01, "film_atoms": 10, "film_atoms_near_the_least": 6, "near_means_within_angstrom": 0.35}}, "in_the_top_angstrom_of_a_cell_of_the_bare_face": "2 O and 1 Sn", "area_angstrom2": 84.8, "film_principal_strains": [0.0044, 0.0044], "angle_as_laid_between_film_shortest_in_plane_bond_and_face_shortest_repeat_degrees": 8.1, "k_mesh": [3, 3, 1], "electron_barrier_with_HSE06_edges_eV": 0.7, "ceramic_HSE06_gap_on_its_mesh_eV": 2.64, "barrier_range_over_the_middle_atoms_eV": 0.48, "barrier_definition": "The bulk's HSE06 conduction edge, lined up on the electrostatic potential at the slab's middle atoms, less the slab's r²SCAN+rVV10 Fermi level. The range is the span of those atoms' line-ups. That span is between single sites of a thin, relaxed slab, and isn't the mean's error. In 173 test designs the innermost atoms alone moved the mean by at most about 0.25 eV.", "bulk_HSE06_and_r2SCAN_edges_seconds_on_16_CPUs": 5, "structure_relaxed_by_PET_MAD": {"cell_angstrom": [[4.118, 8.237, 0.0], [-8.237, 4.118, 0.0], [0.0, 0.0, 25.914]], "elements": ["Ba", "Ba", "Ba", "Ba", "Ba", "O", "O", "O", "O", "O", "Sn", "Sn", "Sn", "Sn", "Sn", "O", "O", "O", "O", "O", "O", "O", "O", "O", "O", "Ba", "Ba", "Ba", "Ba", "Ba", "O", "O", "O", "O", "O", "Sn", "Sn", "Sn", "Sn", "Sn", "O", "O", "O", "O", "O", "O", "O", "O", "O", "O", "Au", "Au", "Au", "Au", "Au", "Au", "Au", "Au", "Au", "Au", "Au", "Au", "Au", "Au", "Au", "Au", "Au", "Au", "Au", "Au", "Au", "Au", "Au", "Au", "Au", "Au", "Au", "Au", "Au", "Au", "Au", "Au", "Au", "Au", "Au", "Au", "Au", "Au", "Au", "Au"], "positions_angstrom": [[-4.118, 4.118, 5.596], [-4.118, 8.236, 5.596], [-4.118, 12.355, 5.596], [0.0, 4.118, 5.596], [0.0, 8.236, 5.596], [-2.059, 6.178, 5.5], [-2.059, 10.296, 5.5], [-6.177, 6.178, 5.5], [2.059, 6.178, 5.5], [-2.059, 2.06, 5.5], [-2.059, 6.177, 7.538], [-2.059, 10.296, 7.538], [-6.178, 6.177, 7.538], [2.059, 6.177, 7.538], [-2.059, 2.059, 7.538], [-4.118, 6.177, 7.538], [-4.118, 10.296, 7.538], [0.0, 2.059, 7.538], [0.0, 6.177, 7.538], [-4.118, 2.059, 7.538], [-2.059, 4.118, 7.538], [-2.059, 8.237, 7.538], [-6.178, 4.118, 7.538], [2.059, 4.118, 7.538], [2.059, 8.237, 7.538], [-4.112, 4.114, 9.625], [-4.121, 8.235, 9.631], [-0.006, -0.003, 9.627], [-0.014, 4.118, 9.621], [0.013, 8.247, 9.625], [-2.159, 6.11, 9.631], [-2.098, 10.406, 9.647], [-6.097, 6.069, 9.645], [2.15, 6.242, 9.628], [-2.09, 2.068, 9.622], [-2.029, 6.208, 11.669], [-2.036, 10.272, 11.684], [-6.212, 6.198, 11.679], [2.033, 6.153, 11.668], [-2.05, 2.064, 11.664], [-4.13, 6.209, 11.878], [-4.108, 10.24, 11.826], [-0.011, 2.047, 11.506], [0.003, 6.188, 11.439], [-4.107, 2.084, 11.626], [-2.042, 4.13, 11.767], [-2.05, 8.244, 11.476], [-6.212, 4.115, 11.994], [-6.191, 8.229, 11.476], [2.073, 8.234, 11.738], [2.901, 14.657, 14.292], [2.488, 11.777, 14.173], [2.018, 8.85, 14.169], [5.716, 14.206, 14.34], [0.018, 15.053, 14.159], [-0.397, 12.143, 14.247], [-0.868, 9.294, 14.216], [5.38, 11.356, 14.229], [-3.311, 12.622, 14.182], [0.369, 17.967, 14.15], [4.512, 15.912, 16.323], [4.09, 12.959, 16.327], [3.681, 10.096, 16.208], [3.31, 7.252, 16.271], [1.59, 16.318, 16.236], [1.206, 13.408, 16.28], [0.838, 10.523, 16.243], [-1.21, 16.685, 16.281], [-1.656, 13.818, 16.271], [-2.084, 10.937, 16.265], [2.87, 14.647, 18.364], [2.458, 11.764, 18.364], [2.046, 8.881, 18.364], [5.752, 14.235, 18.364], [-0.013, 15.059, 18.364], [-0.425, 12.176, 18.364], [-0.837, 9.293, 18.364], [5.341, 11.352, 18.364], [-3.308, 12.588, 18.364], [0.399, 17.942, 18.364], [4.517, 15.882, 20.414], [4.105, 13.0, 20.414], [3.694, 10.117, 20.414], [3.282, 7.234, 20.414], [1.634, 16.294, 20.414], [1.222, 13.412, 20.414], [0.811, 10.529, 20.414], [-1.248, 16.706, 20.414], [-1.66, 13.823, 20.414], [-2.072, 10.941, 20.414]]}, "structure_relaxed_by_DFT": {"cell_angstrom": [[4.118, 8.237, 0.0], [-8.237, 4.118, 0.0], [0.0, 0.0, 25.914]], "elements": ["Ba", "Ba", "Ba", "Ba", "Ba", "O", "O", "O", "O", "O", "Sn", "Sn", "Sn", "Sn", "Sn", "O", "O", "O", "O", "O", "O", "O", "O", "O", "O", "Ba", "Ba", "Ba", "Ba", "Ba", "O", "O", "O", "O", "O", "Sn", "Sn", "Sn", "Sn", "Sn", "O", "O", "O", "O", "O", "O", "O", "O", "O", "O", "Au", "Au", "Au", "Au", "Au", "Au", "Au", "Au", "Au", "Au", "Au", "Au", "Au", "Au", "Au", "Au", "Au", "Au", "Au", "Au", "Au", "Au", "Au", "Au", "Au", "Au", "Au", "Au", "Au", "Au", "Au", "Au", "Au", "Au", "Au", "Au", "Au", "Au", "Au", "Au"], "positions_angstrom": [[-4.118, 4.118, 5.596], [-4.118, 8.236, 5.596], [-4.118, 12.355, 5.596], [0.0, 4.118, 5.596], [0.0, 8.236, 5.596], [-2.059, 6.178, 5.5], [-2.059, 10.296, 5.5], [-6.177, 6.178, 5.5], [2.059, 6.178, 5.5], [-2.059, 2.06, 5.5], [-2.059, 6.177, 7.538], [-2.059, 10.296, 7.538], [-6.178, 6.177, 7.538], [2.059, 6.177, 7.538], [-2.059, 2.059, 7.538], [-4.118, 6.177, 7.538], [-4.118, 10.296, 7.538], [0.0, 2.059, 7.538], [0.0, 6.177, 7.538], [-4.118, 2.059, 7.538], [-2.059, 4.118, 7.538], [-2.059, 8.237, 7.538], [-6.178, 4.118, 7.538], [2.059, 4.118, 7.538], [2.059, 8.237, 7.538], [-4.107, 4.119, 9.628], [-4.12, 8.236, 9.64], [-0.008, -0.008, 9.631], [-0.011, 4.119, 9.622], [0.016, 8.242, 9.624], [-2.144, 6.12, 9.612], [-2.088, 10.405, 9.631], [-6.106, 6.07, 9.631], [2.132, 6.224, 9.61], [-2.084, 2.066, 9.605], [-2.03, 6.202, 11.65], [-2.037, 10.271, 11.663], [-6.207, 6.196, 11.66], [2.037, 6.156, 11.654], [-2.049, 2.061, 11.64], [-4.127, 6.218, 11.804], [-4.107, 10.238, 11.74], [-0.009, 2.039, 11.501], [0.002, 6.185, 11.446], [-4.104, 2.086, 11.606], [-2.047, 4.129, 11.706], [-2.037, 8.242, 11.473], [-6.197, 4.114, 11.985], [-6.201, 8.227, 11.487], [2.074, 8.232, 11.681], [2.89, 14.65, 14.253], [2.495, 11.771, 14.13], [1.974, 8.859, 14.136], [5.717, 14.226, 14.307], [0.013, 15.051, 14.132], [-0.405, 12.14, 14.164], [-0.903, 9.294, 14.152], [5.385, 11.367, 14.174], [-3.347, 12.637, 14.131], [0.351, 17.981, 14.129], [4.501, 15.912, 16.25], [4.084, 12.96, 16.252], [3.674, 10.097, 16.142], [3.305, 7.25, 16.203], [1.599, 16.313, 16.178], [1.19, 13.404, 16.193], [0.822, 10.534, 16.159], [-1.223, 16.679, 16.212], [-1.669, 13.806, 16.179], [-2.081, 10.942, 16.173], [2.865, 14.64, 18.248], [2.454, 11.758, 18.248], [2.042, 8.875, 18.248], [5.748, 14.228, 18.248], [-0.018, 15.052, 18.248], [-0.429, 12.169, 18.248], [-0.841, 9.286, 18.248], [5.336, 11.346, 18.248], [-3.312, 12.581, 18.248], [0.394, 17.935, 18.248], [4.513, 15.876, 20.298], [4.101, 12.993, 20.298], [3.689, 10.11, 20.298], [3.277, 7.227, 20.298], [1.63, 16.288, 20.298], [1.218, 13.405, 20.298], [0.806, 10.522, 20.298], [-1.253, 16.7, 20.298], [-1.665, 13.817, 20.298], [-2.077, 10.934, 20.298]]}, "notes_on_the_results": {"warnings": ["The ceramic's top, from which the height is taken, is at its highest O, and 0.33 Å above the bare face's. Of the atoms in its outer 1 Å, 2 of 10 O have risen by 0.15 to 0.33 Å and 4 of 10 O have sunk by 0.15 to 0.21 Å. The rest have kept their heights within 0.1 Å."]}, "run_times": ["search of a film's placings with PET-MAD (90 atoms): 48 s on 16 vCPUs (AMD EPYC).", "r²SCAN+rVV10 relaxation of a slab, 5 runs (40 to 90 atoms): 37 to 177 s each on 16 vCPUs (AMD EPYC).", "r²SCAN+rVV10 levels of a slab (90 atoms): 71 s on 16 vCPUs (AMD EPYC)."]}